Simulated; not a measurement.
{"formula": "V3MoGa2C2", "space_group": "P3m1", "property": "Bader charges", "method": {"name": "r²SCAN, with Bader's analysis of the density", "program": "our DFT code", "known_error": "In our tests on over 100 crystals, our DFT code's and VASP's mean charges of an element differed by 0.01 e in the median, and by about 0.3 e at most, in perchlorates, where our DFT code's match a calculation with all the electrons."}, "notes": ["Sites are numbered by element in the order of the structure's list, and are given only where an element's atoms differ by 0.05 e or more.", "A Bader charge is not an oxidation state: in a salt it's usually smaller, and in an alloy it also counts how the atoms share the space.", "Our own script averages the atoms' charges, and gives any maximum of the density on a bond between two like atoms of a non-metal or metalloid to those atoms.", "Electrons between the atoms, as in an electride, count as an atom's unless the density has a maximum there."], "caution": "The crystal's structure or ground state is in some doubt; see the notes after the results.", "structure": {"cell": {"a": 2.955, "c": 12.846}, "sites": [["V", "1a", 0, 0, 0], ["V", "1a", 0, 0, 0.3232], ["V", "1b", "1/3", "2/3", 0.4919], ["Mo", "1b", "1/3", "2/3", 0.8211], ["Ga", "1a", 0, 0, 0.6533], ["Ga", "1b", "1/3", "2/3", 0.1614], ["C", "1c", "2/3", "1/3", 0.4075], ["C", "1c", "2/3", "1/3", 0.9174]], "relaxed_in": "r²SCAN", "starting_structure": "a calculated one from the Open Quantum Materials Database"}, "values": {"mean_charges_e": {"V": 1.22, "Mo": 0.82, "Ga": -0.54, "C": -1.71}, "charges_of_unlike_sites_e": {"Ga1": -0.44, "Ga2": -0.63, "C1": -1.8, "C2": -1.61}, "mean_basin_volumes_Å3": {"V": 9.5, "Mo": 13.5, "Ga": 17.4, "C": 10.2}}, "ground_state": {"method": "r²SCAN", "program": "our DFT code", "energy_above_hull_meV_per_atom": 25, "magnetic_order": "ferromagnetic", "kind_of_order_is_decided_in_this_method": false}, "notes_on_the_results": {"notes": ["The remaining notes are on the crystal's structure and ground state.", "The magnetic order is undecided, since the lowest states are too close to rank with confidence. DFT often gives a metal weak moments that the real one lacks, so this one's may not be real."]}, "run_times": {"this_property": ["Our DFT code, r²SCAN single point with Bader charges (8 atoms, 972 k-points, spin-polarised): 2.0 min on 4 vCPUs (AMD EPYC)."]}}